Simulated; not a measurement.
{"formula": "Ba2ScO3F", "space_group": "I4mm", "property": "point defect", "of": {"defect": "Cl on O's site", "site": ["O", "2a", 0, 0, 0.4764]}, "method": {"name": "r²SCAN supercell at one k-point, searched from several starting structures in PBEsol, relaxed in VASP, given its energies by single points in our DFT code, corrected for its size, and set against HSE06's band edges", "program": "VASP 6.6.1 for the supercells' structures, with our DFT code for their energies, our DFT code for the band edges and the permittivity, and pydefect 0.10.1 for the correction", "known_error": "Twenty donors' levels were 0.15 eV from measured ones on average, but the seven deeper than 0.1 eV were 0.4 off and the worst 1.4; formation energies were 0.5 eV off for Schottky and Frenkel pairs, nearly all in halides, and a like calculation of neutral oxygen vacancies was 0.8 eV off. All those tests but the oxygen vacancies' had VASP's energies for the supercells, and not our DFT code's. The cells weren't relaxed again in our DFT code, which would usually change the energies only slightly. A capture's relaxation and emission peak are more sensitive to that."}, "notes": ["The remaining notes are on the crystal's structure and ground state.", "The gap in r²SCAN is typically 20 to 30% too narrow, by our tests."], "caution": "Some of these results are doubtful; see the notes after them.", "values": {"host_band_gap_eV": 5.04, "stable_charges": [1, 0], "further_charges_may_be_stable": true, "transition_levels": [{"charges": "+1/0", "above_valence_band_eV": 4.75, "below_conduction_band_eV": 0.29, "kind": "electron localised at the defect"}], "formation_energy_with_fermi_level_at_valence_band_top_eV": {"+1": -2.5, "0": 2.25}, "formation_energy_with_fermi_level_in_mid_gap_eV": 0.02, "growth_for_these_energies": {"favours_the_defect": "most", "chemical_potentials_from_elements_at_0_K_eV": {"Cl": -4.63, "O": -5.72}, "in_equilibrium_with": ["elemental Ba", "solid Ba₃Sc₂O₅F₂ from Alexandria", "solid BaClF from the Materials Project", "solid Ba₂ScO₃Cl from OQMD"]}, "unpaired_electrons": {"+1": 0, "0": 1}, "capture_of_a_carrier": {"charge_before": 0, "captures": "hole", "zero_phonon_line_eV": 4.75, "relaxation_energy_eV": 0.82, "mean_phonon_energy_meV": 70, "huang_rhys_factor": 11.6, "classical_barrier_to_nonradiative_capture_eV": 4.74, "emission_peak_if_radiative_eV": 3.93, "emission_width_at_300_K_eV": 0.6}}, "structure": {"cell": {"a": 4.148, "c": 13.523}, "sites": [["Ba", "2a", 0, 0, 0], ["Ba", "2a", 0, 0, 0.275], ["Sc", "2a", 0, 0, 0.6258], ["O", "2a", 0, 0, 0.4764], ["O", "4b", 0, 0.5, 0.1447], ["F", "2a", 0, 0, 0.8036]], "relaxed_in": "r²SCAN", "starting_structure": "a calculated one from the Materials Project"}, "ground_state": {"method": "r²SCAN", "program": "our DFT code", "energy_above_hull_meV_per_atom": 0, "magnetic_order": "none"}, "notes_on_the_results": {"notes": ["Charges from +1 to −1 were calculated, in a supercell of 63 atoms whose images lie 11.1 Å apart. There, at one mean-value k-point, away from Γ, VASP relaxed eight defect structures with PBEsol, and then, with r²SCAN, the best at each charge that the defect held. A relaxation stops, often at its first step in the second functional, once it is predicted to gain under 4 meV more in the first or 8 meV in the second, and that gain is counted. One that runs out of steps may have up to 50 meV left. The size correction (after Kumagai and Oba) uses a static permittivity of 12 to 21 by axis. Of two sites it is on the one that is lowest at a charge of +1, by 1.60 eV in PBEsol. Its other charges were started only there, and on another site its levels may differ.", "Aligned by the mean electrostatic potential, HSE06's valence-band top lies 0.72 eV below r²SCAN's, and its conduction-band bottom 0.35 eV above r²SCAN's, whose gap is 3.97 eV with the supercell's settings. Unless it is said below, a deep level stays put while those edges move, so its depth changes by that edge's shift.", "The formation energies and levels are from single points in our DFT code with r²SCAN, at the same k-point, on the structures that VASP relaxed: the perfect cell's and the defect's at a charge of +1, and also as the trapped electron distorts it. The elements' energies are our DFT code's too, as the chemical potentials are. The structures, the spins, the orbitals that decide which states count and the relaxation that follows a capture are VASP's. So are r²SCAN's own gap and band edges above, and the energy by which the perfect crystal traps a carrier, which therefore compares only roughly with the energies here.", "At the level (+1/0) the electron is localised on a single Sc (one with 1 Cl, 1 F and 4 O neighbours). Its energy is taken from the orbital that it fills, in the distorted cell with that orbital empty, since r²SCAN would spread it out, and moves with the conduction-band bottom from r²SCAN to HSE06. It isn't known whether the defect can turn negative, since no starting structure put a second electron into the first one's distortion.", "At a charge of +1, it has 1 Sc at 2.52 Å and 5 Ba at 2.87 to 3.10 Å, where O had 1 Sc at 2.02 Å and 5 Ba at 2.72 to 2.95 Å. At a charge of 0 the defect has the localised electron. 78% of its orbital is on one Sc. The Sc's 4 bonds to O, of 2.06 Å, lengthen by between 0.04 and 0.10 Å, its bond to F, of 2.09 Å, lengthens by 0.10 Å, and its bond to Cl, of 2.52 Å, shortens by 0.02 Å.", "At a charge of 0 the defect can capture a hole from the valence-band top, which frees 4.75 eV. The atoms then move, by 1.7 amu^½ Å in mass-weighted distance, and give 0.82 eV to phonons, so the emission peaks at 3.93 eV. Of that relaxation, 0.38 eV is the correction for the cell's size, mostly for the ions' polarisation beyond it. The motion and its forces are only those within the cell. By the forces that set off that motion, the phonons' mean energy is 70 meV, and so the Huang–Rhys factor is 12. That makes the band 0.56 eV wide at half its height in the cold, and 0.60 eV at 300 K. The two states' parabolas cross 4.7 eV up, which is the classical barrier to capture without light. Any error in HSE06's gap passes into these energies. Stiff modes rule the phonons' mean energy, so the Huang–Rhys factor is a lower bound. The hole is taken from its band's edge, though by this method it first traps itself in this crystal, by 0.35 eV, which would lower the zero-phonon line by as much. In our tests in GaN, this method's emission peaks were 0.15 to 0.9 eV too low.", "At a charge of −1 the extra electrons spread widely from each of the search's usual starting structures that settled in PBEsol, whose conduction band lies too low. So two distorted starting structures were relaxed again at a k-point where that band lies 0.06 eV higher. None gave a settled structure with those electrons localised in the gap. A DX centre isn't ruled out.", "Cl₂, F₂ and O₂ are taken as no richer than at 1000 K and 1 bar, and all else is at 0 K. With the Fermi level less than 2.50 eV above the valence-band top its energy is below zero, so it would form until it had pushed the Fermi level back. The supercell's shape and volume were held, and the strain around this Cl reaches its images, so the formation energies may be too high or too low.", "Only the nearest neighbours are listed, so longer bonds may be left out. HSE06 often makes so wide a gap too narrow, by a few tenths of an eV or, in the widest, by over 2 eV, so levels may lie further from one edge or both than is given, and one just inside the true gap may be missed. The edges' error also passes into the formation energies of charged states, and of those with a shallow or localised carrier.", "Another form of this crystal is 4 meV per atom lower, so this one may be unstable to a distortion that this supercell can't hold."]}, "run_times": {"this_property": ["Our DFT code, r²SCAN single point (7 atoms, 72 k-points): 5 s on 4 vCPUs (Intel Xeon).", "Our DFT code, HSE06 single point with band energies (7 atoms, 75 k-points, bands at 2 k-points): 17 s on 16 vCPUs (Intel Xeon).", "Our DFT code, r²SCAN single point with band energies (7 atoms, 147 k-points, bands at 4 k-points): 5 s on 4 vCPUs (Intel Xeon).", "Our DFT code, r²SCAN DFPT Γ-point phonons, permittivity and Born charges with their ground state (7 atoms, 72 k-points, further k-points of its own for the field's response): 31 s on 4 vCPUs (AMD EPYC).", "pydefect, finite-size charge corrections, 11 runs: 2 to 3 s each on 4 vCPUs (AMD EPYC), summing to 27 s.", "Our DFT code, r²SCAN single point, 3 runs (63 atoms, 1 k-point): from 26 s (charged cell) to 49 s on 4 vCPUs (Intel Xeon), summing to 1.7 min.", "Our DFT code, r²SCAN single point with band energies (7 atoms, 147 k-points, bands at 19 k-points): 9 s on 4 vCPUs (Intel Xeon).", "Its runs, timed or not, include those on the perfect crystal, and any on an element, but not those behind its hull of competing phases."]}}